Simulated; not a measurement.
{"formula": "Na4InNp3N8", "space_group": "C2/m", "property": "band gap", "method": {"name": "HSE06, without phonons or spin–orbit coupling", "program": "dft", "known_error": "We have no test on such magnets, and in our tests on four magnetic dioxides of actinides HSE06 missed the measured gap by 0.3 eV on average."}, "notes": ["Whether the gap is direct is left open, since the calculated cell is nearly 4 copies of a smaller one, whose bands it folds together.", "HSE06 with spin–orbit coupling isn't set up here for magnets.", "Spin–orbit coupling, which is left out, splits a partly filled f shell, and may change this gap markedly.", "The remaining notes are on the crystal's structure and ground state.", "One of its competing phases is an azide, and r²SCAN makes azides too stable beside N₂. So an azide can seem stable though the real one would release energy by giving off N₂.", "A partly filled 5f shell has several states in r²SCAN, and a calculation can end in one that is up to 0.1 eV per atom above the lowest, with another gap and another ranking of the magnetic orders. In our tests, r²SCAN's volumes for metals with moments on uranium, plutonium or americium ran from 6% too small to 15% too large. An order of the 5f electrons can distort a crystal far more here than it really does: in our tests it strained a cubic one by 3.5%.", "The ground state's moments on neptunium are the spins alone, without the orbital moments that spin–orbit coupling brings. The real moments on neptunium, and their order, may be quite different, and in many such metals they vanish.", "DFT can miss strong correlation in the 5f bands of neptunium, so the real states at the Fermi level may be quite different.", "r²SCAN can give a metal moments that are too large, or that the real one lacks, and can choose the wrong order."], "caution": "Some of these results are doubtful; see the notes after them.", "values": {"band_gap_eV": 1.61, "gap_type": null, "least_direct_gap_eV": null, "band_gap_with_spin_orbit_eV": null}, "structure": {"cell": {"a": 11.48, "b": 7.048, "c": 6.982, "beta": 126.15}, "sites": [["Na", "2a", 0, 0, 0], ["Na", "2b", 0, 0.5, 0], ["Na", "4e", 0.25, 0.25, 0], ["In", "2c", 0, 0, 0.5], ["Np", "2d", 0, 0.5, 0.5], ["Np", "4f", 0.25, 0.25, 0.5], ["N", "4i", 0.2357, 0, 0.6905], ["N", "4i", 0.2844, 0, 0.309], ["N", "8j", 0.0294, 0.2681, 0.3054]], "relaxed_in": "r²SCAN", "starting_structure": "a calculated one from the Alexandria database"}, "ground_state": {"method": "r²SCAN", "program": "dft", "energy_above_hull_meV_per_atom": 50, "band_gap_eV": 0.0, "band_gap_with_spin_orbit_eV": 0.0, "magnetic_order": "ferrimagnetic"}, "notes_on_the_results": {"notes": ["HSE06's state is the lower of two that were found with the d or f orbitals filled differently, by 7 meV per atom.", "The structure was relaxed as a metal's, since r²SCAN leaves it no gap.", "The remaining notes are on the crystal's structure and ground state.", "The crystal's relaxation began in space group R-3m with 16 atoms in the primitive cell, and didn't keep that symmetry.", "The ground state's bands, in r²SCAN, touch or overlap only slightly, and that functional can close a real gap."]}, "run_times": {"this_property": ["HSE06 single point with band energies, 2 runs (16 atoms, 4×4×4 k-mesh, bands at 1 k-point, spin-polarised): 7.8 to 26 min each on 16 vCPUs (Intel Xeon).", "PBEsol+U single point, 2 runs (16 atoms, 16 k-points, spin-polarised): 46 to 52 s each on 4 vCPUs (Intel Xeon).", "PBEsol+U search for the lowest filling of the orbitals (16 atoms, 16 k-points, spin-polarised, light settings): 2.0 min on 4 vCPUs (Intel Xeon).", "Together these used 9.3 vCPU-hours."]}}